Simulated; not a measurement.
{"formula": "ZnFeSnO4", "space_group": "Imma", "property": "magnetic ground state among collinear orders", "method": {"name": "r²SCAN", "program": "dft", "known_error": "On oxides and halides that come out as metals without a U in our tests, it told rightly whether a magnet has a net moment or is an antiferromagnet in 25 of 44, and gave moments to 32 of 38 that have no magnetic order. Its competing phases and elements may have used any of our builds. Put on one zero, their energies agreed within 0.13 meV per atom in nine of ten, but about one magnetic run in fifty ended in another state."}, "notes": ["The moments are spins alone, and a site's is that within a sphere whose radius is about 0.4 of its atom's shortest bond.", "A label such as O2 counts that element's sites, in the structure's order.", "The values with spin–orbit coupling rest on a further run, with no atom moved and the spins started along c. All the others leave it out.", "Plain r²SCAN's moments in the antiferromagnetic metals that we tested were about right where the measured ones are large, but 1 to 2 μB too high where those are about 2 μB or less. Plain r²SCAN also gives moments, small or large, to many metals that have no magnetic order.", "Without a U, r²SCAN can turn an insulating oxide or halide with moments into a metal."], "caution": "Some of these results are doubtful; see the notes after them.", "structure": {"cell": {"a": 5.952, "b": 6.271, "c": 8.792}, "sites": [["Zn", "4e", 0, 0.25, 0.6409], ["Fe", "4c", 0.25, 0.25, 0.25], ["Sn", "4a", 0, 0, 0], ["O", "8h", 0, 0.0138, 0.2333], ["O", "8i", 0.2349, 0.25, 0.002]], "relaxed_in": "r²SCAN", "starting_structure": "a calculated one from the Alexandria database"}, "values": {"magnetic_order": "antiferromagnetic", "kind_of_order_is_decided_in_this_method": true, "net_moment_μB_per_formula_unit": 0.0, "site_moments_μB": {"Fe": [3.45, -3.45], "O2": [0.03, -0.03]}, "with_spin_orbit": {"sizes_of_spin_moments_μB": {"Fe": 3.45}}, "without_it_on_the_same_k_points": {"sizes_of_spin_moments_μB": {"Fe": 3.45}}, "list_of_orders": [{"order": "the ground state's order (spins opposed in all of the Fe–Fe pairs at 2.98 Å and none at 5.40 Å)", "energy_meV_per_magnetic_atom": -9.5}, {"order": "spins opposed in all of the Fe–Fe pairs at 2.98 Å and half at 5.40 Å", "energy_meV_per_magnetic_atom": -7.0}, {"order": "spins opposed in all of the Fe–Fe pairs at 2.98 Å and all at 5.40 Å", "energy_meV_per_magnetic_atom": -5.1}, {"order": "spins opposed in none of the Fe–Fe pairs at 2.98 Å and all at 5.40 Å", "energy_meV_per_magnetic_atom": -4.8}, {"order": "parallel spins", "energy_meV_per_magnetic_atom": 0}]}, "ground_state": {"method": "r²SCAN", "program": "dft", "energy_above_hull_meV_per_atom": 71}, "notes_on_the_results": {"notes": ["By their coarse meshes of k-points, the list's energies can be several meV off.", "Spins are opposed in all of the Fe–Fe pairs at 2.98 Å. The spins form alternating (100) layers, 3.0 Å apart.", "This is the lowest state found from nine collinear starts. The list's distances and energies, per Fe, are from rougher runs with fewer k-points, on the structure relaxed from parallel spins. With the two compared states relaxed and with the full k-points, this state lies 13.4 meV per Fe below parallel spins. The list leaves out further states, from −4.7 up."]}}